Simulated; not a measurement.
{"formula": "Mn2FeRu", "space_group": "F-43m", "property": "altermagnetism and spin splitting", "method": {"name": "r²SCAN", "program": "dft", "known_error": "Its classing of a given order agreed with a second analysis for all 137 antiferromagnets in our tests, so it is as sure as the calculated order and structure."}, "notes": ["These values belong to the calculated collinear order, which may well not be the real one, and another order would have others.", "The remaining notes are on the crystal's structure and ground state.", "r²SCAN puts the magnetic metals Cr, Fe and Co too low in energy beside many of their compounds, so one that has been made can seem unstable, most of all where that element is among its competing phases.", "r²SCAN can give a metal moments that are too large, or that the real one lacks, and can choose the wrong order.", "r²SCAN's large moments on Mn made several metals' volumes over 5% too large in our tests."], "caution": "The crystal's structure or ground state is in some doubt; see the notes after the results.", "values": {"is_altermagnet": false, "largest_spin_moment_within_a_sphere_μB": 3.72}, "structure": {"cell": {"a": 6.017}, "sites": [["Mn", "4a", 0, 0, 0], ["Mn", "4c", 0.25, 0.25, 0.25], ["Fe", "4b", 0.5, 0.5, 0.5], ["Ru", "4d", 0.75, 0.75, 0.75]], "relaxed_in": "r²SCAN", "starting_structure": "a calculated one from the Alexandria database"}, "ground_state": {"method": "r²SCAN", "program": "dft", "energy_above_hull_meV_per_atom": 108, "magnetic_order": "antiferromagnetic"}, "notes_on_the_results": {"notes": ["In the calculated order, spins are opposed in 1/4 of the Fe–Mn2 pairs at 2.61 Å and in 1/4 of the Mn1–Mn2 pairs at 2.61 Å. An element's sites are numbered as they come in the structure. The real crystal's pattern can be another.", "It isn't an altermagnet, since a translation takes one spin's atoms to the other's, which makes the two spins' bands the same at every k-point. None of the orders that were searched is one.", "The remaining notes are on the crystal's structure and ground state.", "The crystal's relaxation moved far from the starting structure.", "The crystal's relaxation began in space group I-4m2 with 4 atoms in the primitive cell, and ended within 0.03 Å of the higher symmetry of space group F-43m.", "In its magnetic order, a distortion strains the crystal by up to 1.8% and shifts atoms by up to 0.03 Å, which is averaged out in the structure that is given."]}}